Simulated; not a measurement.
{"formula": "CsTlHgS2", "space_group": "P2/c", "property": "band gap", "method": {"name": "HSE06, without phonons or spin–orbit coupling, but for the values that name the coupling", "program": "dft", "known_error": "In our tests on 150 semiconductors to which it gave 1 to 4 eV, HSE06 missed the measured gap by 0.3 eV on average, and was up to about 1 eV too narrow in ionic ones."}, "notes": ["The change that spin–orbit coupling makes to the gap is from HSE06 made self-consistent with it.", "In our tests on 16 gaps under 4 eV, HSE06 with the coupling was 0.2 eV narrower than measured on average, and it can be 1 eV narrower in an ionic crystal.", "Coordinates of k are in the reciprocal axes of the conventional cell."], "caution": "The crystal's structure or ground state is in some doubt; see the notes after the results.", "values": {"band_gap_eV": 2.0, "gap_type": "direct", "valence_top_at": "zone-boundary point k = (0.5, 0, 0)", "conduction_bottom_at": "zone-boundary point k = (0.5, 0, 0)", "least_direct_gap_eV": 2.0, "band_gap_with_spin_orbit_eV": 1.94, "least_direct_gap_with_spin_orbit_eV": 1.94}, "structure": {"cell": {"a": 7.537, "b": 6.141, "c": 6.955, "beta": 100.96}, "sites": [["Cs", "2e", 0, 0.2377, 0.25], ["Tl", "2f", 0.5, 0.0345, 0.25], ["Hg", "2b", 0.5, 0.5, 0], ["S", "4g", 0.2568, 0.286, 0.8357]], "relaxed_in": "r²SCAN+rVV10", "starting_structure": "a calculated one from the Alexandria database"}, "ground_state": {"method": "r²SCAN+rVV10", "program": "dft", "energy_above_hull_meV_per_atom": 55, "band_gap_eV": 1.62, "band_gap_with_spin_orbit_eV": 1.56, "magnetic_order": "none"}, "notes_on_the_results": {"notes": ["The remaining notes are on the crystal's structure and ground state.", "The crystal's relaxation moved far from the starting structure."]}, "run_times": {"this_property": ["HSE06 single point with band energies (10 atoms, 36 k-points, bands at 6 k-points): 27 s on 16 vCPUs (Intel Xeon).", "HSE06 single point (10 atoms, 18 k-points): 8 s on 16 vCPUs (Intel Xeon).", "HSE06+SOC single point (10 atoms, 18 k-points): 75 s on 16 vCPUs (Intel Xeon).", "Together these used 29 vCPU-minutes."]}}